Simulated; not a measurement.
{"formula": "La2CoSi2", "space_group": "C2/m", "property": "Bader charges", "method": {"name": "r²SCAN, with Bader's analysis of the density", "program": "our DFT code", "known_error": "In our tests on over 100 crystals, our DFT code's and VASP's mean charges of an element differed by 0.01 e in the median, and by about 0.3 e at most, in perchlorates, where our DFT code's match a calculation with all the electrons."}, "notes": ["Sites are numbered by element in the order of the structure's list, and are given only where an element's atoms differ by 0.05 e or more.", "A Bader charge is not an oxidation state: in a salt it's usually smaller, and in an alloy it also counts how the atoms share the space.", "Our own script averages the atoms' charges, and gives any maximum of the density on a bond between two like atoms of a non-metal or metalloid to those atoms.", "Electrons between the atoms, as in an electride, count as an atom's unless the density has a maximum there.", "The remaining notes are on the crystal's structure and ground state.", "r²SCAN puts the magnetic metals Cr, Fe and Co too low in energy beside many of their compounds, so one that has been made can seem unstable, most of all where that element is among its competing phases.", "A non-collinear magnetic order, of which none was calculated, may be lower.", "r²SCAN can give a metal moments that are too large, or that the real one lacks, and can choose the wrong order."], "caution": "The crystal's structure or ground state is in some doubt; see the notes after the results.", "structure": {"cell": {"a": 11.695, "b": 4.224, "c": 10.36, "beta": 119.89}, "sites": [["La", "4i", 0.0043, 0, 0.339], ["La", "4i", 0.1884, 0, 0.0959], ["Co", "4i", 0.2846, 0, 0.6262], ["Si", "4i", 0.316, 0, 0.4239], ["Si", "4i", 0.5119, 0, 0.1296]], "relaxed_in": "r²SCAN", "starting_structure": "a guess, made by putting other elements into a known structure and scaling its cell"}, "values": {"mean_charges_e": {"La": 1.23, "Co": -0.54, "Si": -0.96}, "charges_of_unlike_sites_e": {"La1": 1.33, "La2": 1.13, "Si1": -0.69, "Si2": -1.23}, "mean_basin_volumes_Å3": {"La": 24.2, "Co": 16.0, "Si": 23.2}}, "ground_state": {"method": "r²SCAN", "program": "our DFT code", "energy_above_hull_meV_per_atom": 81, "magnetic_order": "antiferromagnetic"}, "notes_on_the_results": {"notes": ["The remaining notes are on the crystal's structure and ground state.", "In its magnetic order, a distortion strains the crystal by up to 0.2% and shifts atoms by up to 0.03 Å, which is averaged out in the structure that is given."]}, "run_times": {"this_property": ["Our DFT code, r²SCAN single point with Bader charges (20 atoms, 288 k-points, spin-polarised): 4.7 min on 16 vCPUs (Intel Xeon)."]}}